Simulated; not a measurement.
{"step": "BH2F* → BH2* + F*", "face": "Ir(100)", "about": "Part of a network of reactions for the thermal atomic layer deposition of Ir on itself. The slab was cut from the crystal at rev-vdW-DF2's lattice (a = 3.859 Å), and is 7.7 Å thick, with its lowest 60% of atoms held. In rev-vdW-DF2 its surface energy is 22% above that of the lowest face that was tried, (111). In rev-vdW-DF2's tests of this slab with Cl, CO and an adatom, a finer k-mesh than the energies' moved an energy of adsorption by up to 0.009 eV (0.5%), a wider cell (where the site was the same) by 0.02 eV (0.9%), and more held layers by 0.06 eV (3.3%), where the percentages are of those energies' mean size. This face is as it was cut. A real clean Ir(100) takes on a denser, nearly hexagonal top layer, which many adsorbates undo, and which wasn't calculated.", "method": "Plane-wave PAW DFT in our DFT code. rev-vdW-DF2 made the structures and vibrations, from starts that learned potentials proposed, and r²SCAN+rVV10, optB88-vdW and RPBE are single points on those structures. optB88-vdW is close kin to rev-vdW-DF2, so their agreement shows little, and RPBE has no dispersion, so it binds large fragments too weakly. A star marks what is adsorbed. Each fragment is alone in its cell on a clean face, where a film that grows is crowded and rough. Energies are electronic, with no zero-point energy unless they say so. The slab is Ir80, with its lowest 48 atoms held, in a cell of 1.19 nm² by 25 Å, with a dipole correction. Its k-mesh is 2×2 shifted for structures and 3×3 shifted for energies, which are extrapolated from a Gaussian smearing of 0.2 eV. Each energy had a search for lower electronic states. rev-vdW-DF2's also tested for a magnet, and the other methods have spin only where it found one. Wavenumbers are with the slab held still, so by the reduced mass the stretch of a bond to one of its atoms is too low, by up to about half where that atom is much the lighter. Reactants and products are each at their lowest found, and apart, from runs that aren't among those timed here. Free molecules and solids were relaxed in rev-vdW-DF2 too, in cells and meshes of their own, and each method has one cutoff for them and the slab. Atoms count as bonded within 1.22 times the sum of their covalent radii plus 0.1 Å, and hollows of different stacking aren't told apart.", "search": "The learned potential PET-MAD began 36 scans and 80 guesses with the bonds half made, and refined the lowest. Another learned potential climbed from 32 copies of the lowest tops. DFT tried 4 of the lowest paths, and a lower one may exist. Moves between sites and conformers are taken to be faster than the step. One calculator jumped between all these structures, which is the likely cause of any warning on its trajectory's energy.", "known_errors": ["Against 15 barriers of small molecules on Ru, Rh, Ir and NiAl, derived from measurements (three are those of functionals that match molecular beams, one of them RPBE), the mean absolute error was 0.41 eV (46% of the mean size) in rev-vdW-DF2, 0.50 (55%) in r²SCAN+rVV10, 0.35 (39%) in optB88-vdW and 0.16 (18%) in RPBE. On average rev-vdW-DF2 put the 7 from the gas 0.56 eV (77%) too low, the 5 splittings on the surface 0.29 eV (31%) too low and the 3 recombinations 0.28 eV (22%) too high. In rev-vdW-DF2, 29 differences between them of over 0.2 eV (0.87 on average) were 58% off, and 86% had the right sign. So rev-vdW-DF2 missed our pass mark (0.2 eV and 25%, with differences under 50% off and 85% right in sign). RPBE met it. Trends between faces are barely tested. No measured case had a halogen, a precursor or a large ligand, or was on Mo or a silicide.", "A random 162 steps were searched again on PET-MAD alone, about three times as hard and from another seed. In rev-vdW-DF2 its top was over 0.1 eV lower (about 14% of a typical barrier) in 24, and that much higher in 11. Only 10 of the lower ones were converged saddles that lead to the products, and those were at most 0.5 eV lower.", "As a test of the program alone, VASP made r²SCAN+rVV10 single points on the same structures for 1099 steps of smaller fragments without spin. Its barriers differed from our DFT code's by a mean 0.004 eV (0.6% of their mean size), and by at most 0.03."], "outcome": "On the lowest proposed path DFT couldn't converge this step's saddle, so the barrier is only an estimate, which may be too high or too low. The top is no stationary point: DFT relaxed it with its reacting coordinates held where PET-MAD's path was highest, and with springs on any other bond within the adsorbate that was about to part. Its distances from the slab were held too, as a first relaxation slid away from that point or was otherwise unsound. ", "in_rev-vdW-DF2": {"apart": {"F*": "F to 2 Ir"}, "at_the_top": {"bonds_to_the_slab_Å": "none, and the nearest contact is 3.26 Å", "own_bonds_Å": {"B1–H2": 1.2, "B1–H3": 1.2, "B1–F4": 1.32}, "bader_charge_e": -0.03, "bader_charges_e": {"B1": 2.0, "H2": -0.59, "H3": -0.6, "F4": -0.84}, "work_function_eV": {"clean": 5.81, "with_it": 5.63}, "largest_move_of_a_slab_atom_Å": 0.01, "wavenumbers_cm-1": "78i 75i 19 32 65 77 987 1039 1143 1304 2506 2608", "structure_Å": "B1 0.00 0.00 3.79; H2 0.73 0.70 4.44; H3 -1.20 0.01 3.84; F4 0.57 -0.86 2.95"}}, "notes": ["BH2F* has no energy, as it relaxed to BF* + 2 H*.", "BH2* has no energy, as it relaxed to B* + 2 H*.", "Past the top further bonds part, to give B* + F* + 2 H*, so the path doesn't end at the equation's products, and any backward rate follows only from detailed balance.", "No barrier was sought between the gas and its adsorbed state."], "run_times": ["a search for a fragment's poses with the learned potential PET-MAD (84 atoms): 280 s on 16 vCPUs (AMD EPYC).", "a search for a step's saddles with the learned potential PET-MAD (84 atoms): 3,891 s on 16 vCPUs (AMD EPYC).", "rev-vdW-DF2 search for a saddle and its ends in our DFT code, with the learned potential PET-MAD choosing the steps (84 atoms): 9,212 s on 16 vCPUs (Intel Xeon).", "rev-vdW-DF2 relaxation of a slab in our DFT code (80 atoms): 58 s on 16 vCPUs (Intel Xeon).", "rev-vdW-DF2 single point on a slab in our DFT code, with a search for lower electronic states, 3 runs (80 to 84 atoms): 29 to 722 s each on 16 vCPUs (AMD EPYC, Intel Xeon).", "r²SCAN+rVV10 single point on a slab in our DFT code, with a search for lower electronic states, 2 runs (80 to 84 atoms): 190 to 193 s each on 16 vCPUs (AMD EPYC).", "optB88-vdW single point on a slab in our DFT code, with a search for lower electronic states, 2 runs (80 to 84 atoms): 49 to 61 s each on 16 vCPUs (AMD EPYC).", "RPBE single point on a slab in our DFT code, with a search for lower electronic states, 2 runs (80 to 84 atoms): 56 to 67 s each on 16 vCPUs (AMD EPYC).", "searches for saddles and their ends with a learned potential, and not DFT (84 atoms): 24 s on one shared H100.", "rev-vdW-DF2 relaxation of a held top in our DFT code, with the learned potential PET-MAD choosing the steps (84 atoms): 119 s on 16 vCPUs (Intel Xeon).", "rev-vdW-DF2 force constants of an adsorbate by finite differences in our DFT code (84 atoms): 964 s on 16 vCPUs (Intel Xeon)."]}